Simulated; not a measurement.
{"step": "CCH2CHCCCHCHC* + O* → CCHCHCCCHCHC* + OH*", "face": "Ir(100)", "about": "Part of a network of reactions for the thermal atomic layer deposition of Ir on itself. The slab was cut from the crystal at rev-vdW-DF2's lattice (a = 3.859 Å), and is 7.7 Å thick, with its lowest 60% of atoms held. In rev-vdW-DF2 its surface energy is 22% above that of the lowest face that was tried, (111). In rev-vdW-DF2's tests of this slab with Cl, CO and an adatom, a finer k-mesh than the energies' moved an energy of adsorption by up to 0.009 eV (0.5%), a wider cell (where the site was the same) by 0.02 eV (0.9%), and more held layers by 0.06 eV (3.3%), where the percentages are of those energies' mean size. This face is as it was cut. A real clean Ir(100) takes on a denser, nearly hexagonal top layer, which many adsorbates undo, and which wasn't calculated.", "method": "Plane-wave PAW DFT in our DFT code. rev-vdW-DF2 made the structures and vibrations, from starts that learned potentials proposed, and r²SCAN+rVV10, optB88-vdW and RPBE are single points on those structures. optB88-vdW is close kin to rev-vdW-DF2, so their agreement shows little, and RPBE has no dispersion, so it binds large fragments too weakly. A star marks what is adsorbed. Each fragment is alone in its cell on a clean face, where a film that grows is crowded and rough. Energies are electronic, with no zero-point energy unless they say so. The slab is Ir80, with its lowest 48 atoms held, in a cell of 1.19 nm² by 25 Å, with a dipole correction. Its k-mesh is 2×2 shifted for structures and 3×3 shifted for energies, which are extrapolated from a Gaussian smearing of 0.2 eV. Each energy had a search for lower electronic states. rev-vdW-DF2's also tested for a magnet, and the other methods have spin only where it found one. Wavenumbers are with the slab held still, so by the reduced mass the stretch of a bond to one of its atoms is too low, by up to about half where that atom is much the lighter. Reactants and products are each at their lowest found, and apart, from runs that aren't among those timed here. Atoms count as bonded within 1.22 times the sum of their covalent radii plus 0.1 Å, and hollows of different stacking aren't told apart.", "search": "The learned potential PET-MAD began 18 scans and 40 guesses with the bonds half made, and refined the lowest, which it also tried at 24 other places. Another learned potential climbed from 32 copies of the lowest tops. DFT tried 3 of the lowest paths, and a lower one may exist. Moves between sites and conformers are taken to be faster than the step. One calculator jumped between all these structures, which is the likely cause of any warning on its trajectory's energy.", "known_errors": ["Against 15 barriers of small molecules on Ru, Rh, Ir and NiAl, derived from measurements (three are those of functionals that match molecular beams, one of them RPBE), the mean absolute error was 0.41 eV (46% of the mean size) in rev-vdW-DF2, 0.50 (55%) in r²SCAN+rVV10, 0.35 (39%) in optB88-vdW and 0.16 (18%) in RPBE. On average rev-vdW-DF2 put the 7 from the gas 0.56 eV (77%) too low, the 5 splittings on the surface 0.29 eV (31%) too low and the 3 recombinations 0.28 eV (22%) too high. In rev-vdW-DF2, 29 differences between them of over 0.2 eV (0.87 on average) were 58% off, and 86% had the right sign. So rev-vdW-DF2 missed our pass mark (0.2 eV and 25%, with differences under 50% off and 85% right in sign). RPBE met it. Trends between faces are barely tested. No measured case had a halogen, a precursor or a large ligand, or was on Mo or a silicide.", "A random 162 steps were searched again on PET-MAD alone, about three times as hard and from another seed. In rev-vdW-DF2 its top was over 0.1 eV lower (about 14% of a typical barrier) in 24, and that much higher in 11. Only 10 of the lower ones were converged saddles that lead to the products, and those were at most 0.5 eV lower.", "As a test of the program alone, VASP made r²SCAN+rVV10 single points on the same structures for 1099 steps of smaller fragments without spin. Its barriers differed from our DFT code's by a mean 0.004 eV (0.6% of their mean size), and by at most 0.03."], "outcome": "The top is a saddle that was converged on DFT's forces, with a negative curvature along its mode. DFT relaxations from its two sides gave the structures before and after it. Those could stop at 0.05 eV/Å, so either may be a shelf and no true minimum.", "top_above_the_reactants_eV": {"rev-vdW-DF2": 1.36, "r²SCAN+rVV10": 1.56, "optB88-vdW": 1.26, "RPBE": 1.14, "range": "0.42 eV, 32% of their mean size (0.30 eV without RPBE)"}, "reaction_energy_eV": {"rev-vdW-DF2": -0.2, "r²SCAN+rVV10": -0.29, "optB88-vdW": -0.14, "RPBE": -0.13, "range": "0.16 eV, 84% of their mean size (0.15 eV without RPBE)", "signs": "agree"}, "rates": {"about": "By transition-state theory, at kT/h over the highest in free energy of the top and the two sides, with no tunnelling, diffusion or count of equivalent paths. Where two fragments meet, a constant is per site, and is to be multiplied by both coverages. The adsorbate's atoms vibrate harmonically on a rigid slab, with imaginary modes and those under 50 cm⁻¹ raised to that, which understates the entropy of what is loosely bound.", "°C": [200, 300, 400], "forward": {"rev-vdW-DF2_zero_point_change_to_the_top_eV": -0.12, "rev-vdW-DF2_prefactor_over_the_top_at_300_°C_per_s": "2.4e+13", "log10_rate_constant_per_s": {"rev-vdW-DF2": [0.1, 2.5, 4.2], "r²SCAN+rVV10": [-2.1, 0.7, 2.6], "optB88-vdW": [1.2, 3.4, 4.9], "RPBE": [2.5, 4.4, 5.8], "range": [4.6, 3.7, 3.2], "range_without_RPBE": [3.3, 2.7, 2.3]}}, "backward": {"rev-vdW-DF2_zero_point_change_to_the_top_eV": -0.11, "rev-vdW-DF2_prefactor_over_the_top_at_300_°C_per_s": "1.6e+13", "log10_rate_constant_per_s": {"rev-vdW-DF2": [-2.3, 0.4, 2.3], "r²SCAN+rVV10": [-5.5, -2.2, 0.1], "optB88-vdW": [-0.6, 1.8, 3.6], "RPBE": [0.7, 2.9, 4.5], "range": [6.2, 5.1, 4.4], "range_without_RPBE": [4.9, 4.0, 3.5]}}}, "in_rev-vdW-DF2": {"apart": {"CCH2CHCCCHCHC*": "C to 2 Ir (×4); C to 1 Ir (×3)", "O*": "O to 2 Ir", "CCHCHCCCHCHC*": "C to 2 Ir (×3); C to 1 Ir (×4); C to 3 Ir", "OH*": "O to 2 Ir"}, "along_the_path": {"before": {"eV_against_the_top_on_the_structures_mesh": -0.26, "parting_C10–H12_Å": 1.11, "forming_H12–O14_Å": 2.54, "bonded": "C to 4 Ir; C to 1 Ir (×2); C to 2 Ir; O to 2 Ir"}, "top": {"eV_against_the_top_on_the_structures_mesh": 0.0, "parting_C10–H12_Å": 1.25, "forming_H12–O14_Å": 1.42, "bonded": "C to 4 Ir; C to 1 Ir (×2); C to 2 Ir; O to 2 Ir"}, "after": {"eV_against_the_top_on_the_structures_mesh": -0.71, "parting_C10–H12_Å": 2.19, "forming_H12–O14_Å": 0.99, "bonded": "C to 4 Ir; C to 1 Ir (×2); C to 2 Ir; O to 2 Ir"}}, "at_the_top": {"bonds_to_the_slab_Å": {"C1–Ir(s)": [2.1, 2.13, 2.2, 2.29], "C6–Ir(s)": [1.98], "C7–Ir(s)": [2.07], "C13–Ir(s)": [1.89, 1.99], "O14–Ir(s)": [1.99, 1.99]}, "own_bonds_Å": {"C1–C2": 1.45, "C2–C4": 1.37, "C4–C6": 1.42, "C6–C7": 1.39, "C7–C8": 1.38, "C8–C10": 1.45, "C10–H12": 1.25, "C10–C13": 1.45}, "bader_charge_e": -1.33, "bader_charges_e": {"C1": -0.44, "C2": 0.01, "C4": 0.01, "C6": -0.12, "C7": -0.13, "C8": 0.01, "C10": -0.09, "C13": -0.28, "O14": -0.83}, "work_function_eV": {"clean": 5.81, "with_it": 4.72}, "d_band_centre_of_the_bonded_atoms_when_clean_eV": -2.02, "largest_move_of_a_slab_atom_Å": 0.29, "wavenumbers_cm-1": "842i 103 130 174 228 260 318 361 375 391 393 418 427 446 489 503 541 649 687 741 745 790 832 896 954 989 1038 1090 1115 1133 1182 1204 1300 1301 1367 1406 1436 1551 3033 3065 3071 3084", "structure_Å": "C1 0.00 0.00 1.10; C2 0.08 0.11 2.54; H3 -0.48 -0.58 3.17; C4 0.82 1.15 3.04; H5 0.88 1.38 4.11; C6 1.40 2.01 2.06; C7 1.67 3.38 2.15; C8 1.95 4.21 3.20; H9 2.15 3.85 4.22; C10 2.06 5.60 2.82; H11 1.98 6.41 3.56; H12 3.23 5.67 2.37; C13 1.53 5.78 1.49; O14 4.31 5.63 1.45; Ir(s) -1.33 -1.21 0.03; Ir(s) -1.36 1.48 0.02; Ir(s) 1.37 -1.24 0.03; Ir(s) 1.34 1.48 0.16; Ir(s) 1.36 4.21 0.28; Ir(s) 1.37 7.02 0.07; Ir(s) 4.17 4.17 0.10; Ir(s) 4.17 7.05 0.08"}}, "run_times": ["a search for a fragment's poses with the learned potential PET-MAD (93 atoms): 689 s on 16 vCPUs (AMD EPYC).", "a search for a step's saddles with the learned potential PET-MAD (94 atoms): 2,278 s on 16 vCPUs (Intel Xeon).", "rev-vdW-DF2 search for a saddle and its ends in our DFT code, with the learned potential PET-MAD choosing the steps, 2 runs (94 atoms): 779 to 1,260 s each on 16 vCPUs (AMD EPYC, Intel Xeon).", "rev-vdW-DF2 relaxation of a slab in our DFT code (80 atoms): 58 s on 16 vCPUs (Intel Xeon).", "rev-vdW-DF2 single point on a slab in our DFT code, with a search for lower electronic states, 3 runs (80 to 94 atoms): 29 to 641 s each on 16 vCPUs (AMD EPYC).", "r²SCAN+rVV10 single point on a slab in our DFT code, with a search for lower electronic states, 2 runs (80 to 94 atoms): 193 to 1,075 s each on 16 vCPUs (AMD EPYC, Intel Xeon).", "optB88-vdW single point on a slab in our DFT code, with a search for lower electronic states, 2 runs (80 to 94 atoms): 49 to 76 s each on 16 vCPUs (AMD EPYC).", "RPBE single point on a slab in our DFT code, with a search for lower electronic states, 2 runs (80 to 94 atoms): 56 to 225 s each on 16 vCPUs (AMD EPYC, Intel Xeon).", "searches for saddles and their ends with a learned potential, and not DFT (94 atoms): 9 s on one shared H100.", "rev-vdW-DF2 force constants of an adsorbate by finite differences in our DFT code, 3 runs (94 atoms): 730 to 1,016 s each on 16 vCPUs (AMD EPYC, Intel Xeon)."]}